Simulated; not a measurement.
{"formula": "CaLa2SnO6", "space_group": "R3", "property": "relaxed structure and formation energy", "method": {"name": "r²SCAN", "program": "dft", "known_error": "On oxides and halides in our tests, it missed measured formation enthalpies by 0.07 eV per atom and volumes by 1% on average. Its competing phases and elements may have used any of our builds. Put on one zero, their energies agreed within 0.13 meV per atom in nine of ten, but about one magnetic run in fifty ended in another state."}, "notes": ["A learned potential took the relaxation's first steps, and DFT finished it. No distortion of lower symmetry was looked for, except any that an order of spins or orbitals brings, so the crystal may be unstable against one.", "The values with spin–orbit coupling rest on a further run, with no atom moved. All the others leave it out.", "The hull is built from a list of measured and predicted phases of these elements, in the same method. Most of those were relaxed by a learned potential and then loosely by DFT, which in a few left the potential's cell as it was.", "A label such as La1 counts that element's sites, in the structure's order.", "The gap in r²SCAN is typically 20 to 30% too narrow, by our tests."], "values": {"formation_energy_eV_per_atom": -3.086, "energy_above_hull_meV_per_atom": 34, "cohesive_energy_eV_per_atom": 6.11, "band_gap_eV": 4.6, "gap_is_direct": false, "least_direct_gap_eV": 4.87, "density_g_per_cm3": 6.09, "volume_Å3_per_atom": 14.53, "magnetic_order": "none", "formation_energy_with_spin_orbit_eV_per_atom": -3.084, "band_gap_with_spin_orbit_eV": 4.6, "least_direct_gap_with_spin_orbit_eV": 4.87, "dimensions_of_bonding": 3, "is_polar": true, "nearest_neighbours_Å": {"Sn–O": 2.06, "Ca–O": 2.27, "La–O": 2.35}, "neighbours": {"Ca": "6 O (3 at 2.27 and 3 at 2.32 Å) [CaO₆ octahedron, angles 86 to 100°]", "La1": "6 O (3 at 2.35 and 3 at 2.74 Å) [3 more O at 3.30 Å]", "La2": "6 O (3 at 2.39 and 3 at 2.61 Å) [3 more O at 3.42 Å]", "Sn": "6 O (3 at 2.06 and 3 at 2.09 Å) [SnO₆ octahedron, angles 86 to 97°]", "O1": "1 Sn at 2.09 Å, 1 Ca at 2.27 Å and 2 La at 2.35 and 2.61 Å", "O2": "1 Sn at 2.06 Å, 1 Ca at 2.32 Å and 2 La at 2.39 and 2.74 Å"}, "shortest_distances_of_other_pairs_Å": {"La–Sn": 3.32, "Ca–La": 3.43}, "lowest_mixture_of_other_formulas": [{"formula": "La2Sn2O7", "space_group": "Fd-3m", "share_of_atoms": 0.55, "formation_energy_eV_per_atom": -2.813, "structure_is_from": "the Materials Project"}, {"formula": "La2O3", "space_group": "P-3m1", "share_of_atoms": 0.25, "formation_energy_eV_per_atom": -3.683, "structure_is_from": "the Materials Project"}, {"formula": "CaO", "space_group": "Fm-3m", "share_of_atoms": 0.2, "formation_energy_eV_per_atom": -3.219, "structure_is_from": "the Materials Project"}], "energy_above_that_mixture_meV_per_atom": 26}, "structure": {"cell": {"a": 5.91, "c": 14.41}, "sites": [["Ca", "3a", 0, 0, 0], ["La", "3a", 0, 0, 0.2379], ["La", "3a", 0, 0, 0.7339], ["Sn", "3a", 0, 0, 0.5032], ["O", "9b", 0.0399, 0.7449, 0.5931], ["O", "9b", 0.068, 0.3409, 0.0975]], "relaxed_in": "r²SCAN", "before_relaxation": {"source": "a calculated one from the Alexandria database", "space_group": "R3", "cell": {"a": 5.94, "c": 14.83}, "sites": [["Ca", "3a", 0, 0, 0], ["La", "3a", 0, 0, 0.231], ["La", "3a", 0, 0, 0.7297], ["Sn", "3a", 0, 0, 0.5051], ["O", "9b", 0.0328, 0.741, 0.5967], ["O", "9b", 0.0604, 0.3351, 0.1023]]}}, "notes_on_the_results": {"notes": ["Through its 6 O, Ca shares a face with 1 La, edges with 3 La, and corners with 3 La and 6 Sn. Through its 6 O, La1 shares a face with 1 Ca, edges with 3 Sn, and corners with 3 Ca and 6 La (La–O–La 110 to 113°). Through its 6 O, La2 shares a face with 1 Sn, edges with 3 Ca, and corners with 6 La (La–O–La 110 to 113°) and 3 Sn. Through its 6 O, Sn shares a face with 1 La, edges with 3 La, and corners with 6 Ca and 3 La.", "The formation energy is relative to fcc Ca, double hcp La, grey Sn and O₂ molecules.", "The crystal lies 34 meV per atom above another structure of this formula, one from our own calculations in space group P2_1/c. That structure has a formation energy of −3.121 eV per atom and 14.3 Å³ per atom, and is listed with 20 atoms in its primitive cell. On its own mesh of k-points, that structure's gap is 4.8 eV in r²SCAN.", "No moments survive from a start with parallel spins.", "The band gap is indirect, from the zone-boundary point k = (0.5, 0, 0.5) to Γ. The least direct gap lies at Γ. Here k is in the reciprocal axes of the conventional cell."]}, "run_times": {"relaxation_and_ground_state": ["The learned potential PET-MAD, first guess at the structure, which DFT may not use (10 atoms): 11 s on 4 vCPUs (AMD EPYC).", "r²SCAN single point, 3 runs (10 atoms): from 8 s (50 k-points) to 27 s (7×7×7 k-mesh) on 4 vCPUs (Intel Xeon), summing to 52 s.", "r²SCAN relaxation (10 atoms, 4×4×4 k-mesh, 7 steps): 27 s on 4 vCPUs (Intel Xeon).", "r²SCAN single point with band energies, 2 runs (10 atoms, 4×4×4 k-mesh): 14 s (bands at 25 k-points) and 43 s (bands at 81 k-points) on 4 vCPUs (Intel Xeon).", "r²SCAN+SOC single point with band energies (10 atoms, 50 k-points, bands at 9 k-points): 24 s on 4 vCPUs (Intel Xeon).", "Together these used 11 vCPU-minutes."]}}